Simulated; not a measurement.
{"formula": "Ti4C3", "space_group": "C2/m", "property": "Bader charges", "method": {"name": "r²SCAN, with Bader's analysis of the density", "program": "our DFT code", "known_error": "In our tests on over 100 crystals, our DFT code's and VASP's mean charges of an element differed by 0.01 e in the median, and by about 0.3 e at most, in perchlorates, where our DFT code's match a calculation with all the electrons."}, "notes": ["Sites are numbered by element in the order of the structure's list, and are given only where an element's atoms differ by 0.05 e or more.", "A Bader charge is not an oxidation state: in a salt it's usually smaller, and in an alloy it also counts how the atoms share the space.", "Our own script averages the atoms' charges, and gives any maximum of the density on a bond between two like atoms of a non-metal or metalloid to those atoms.", "Electrons between the atoms, as in an electride, count as an atom's unless the density has a maximum there."], "values": {"mean_charges_e": {"Ti": 1.51, "C": -2.02}, "charges_of_unlike_sites_e": {"Ti1": 1.42, "Ti2": 1.61, "C1": -2.09, "C2": -1.98}, "mean_basin_volumes_Å3": {"Ti": 9.9, "C": 13.6}}, "structure": {"cell": {"a": 11.187, "b": 3.093, "c": 5.251, "beta": 117.33}, "sites": [["Ti", "4i", 0.1315, 0, 0.4591], ["Ti", "4i", 0.3713, 0, 0.0248], ["C", "2a", 0, 0, 0], ["C", "4i", 0.2628, 0, 0.2671]], "relaxed_in": "r²SCAN", "starting_structure": "a calculated one from the Alexandria database"}, "ground_state": {"method": "r²SCAN", "program": "our DFT code", "energy_above_hull_meV_per_atom": 116, "magnetic_order": "none"}, "run_times": {"this_property": ["Our DFT code, r²SCAN single point with Bader charges (7 atoms, 1,080 k-points): 22 s on 4 vCPUs (AMD EPYC)."]}}